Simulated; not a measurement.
{"formula": "HfFeRuSi", "space_group": "F-43m", "property": "effective masses", "method": {"name": "r²SCAN without spin–orbit coupling or phonons, as the bare bands' conductivity masses, averaged over each edge's carriers at 300 K", "program": "The DFT code and BoltzTraP2 26.3.1", "known_error": "We have no test on the edges of a gap that may lie between d levels, whose masses depend strongly on the functional."}, "notes": ["The distance to the next band is the least at one k-point, among the states within 0.1 eV of the edge.", "The remaining notes are on the crystal's structure and ground state.", "r²SCAN puts the magnetic metals Cr, Fe and Co too low in energy beside many of their compounds, so one that has been made can seem unstable, most of all where that element is among its competing phases.", "In an intermetallic compound, boride, carbide or silicide of a transition metal, the gap in r²SCAN can be too wide as well as too narrow."], "caution": "Some of these results are doubtful; see the notes after them.", "values": {"electron_mass_mₑ": 1.2, "electron_density_of_states_mass_mₑ": 6.0, "effective_density_of_conduction_states_at_300_K_per_cm3": 3.7e+20, "conduction_bottom_at": "X", "distance_to_the_next_conduction_band_eV": 0.0, "hole_mass_mₑ": 0.32, "hole_density_of_states_mass_mₑ": 0.65, "effective_density_of_valence_states_at_300_K_per_cm3": 1.3e+19, "valence_top_at": "Γ", "distance_to_the_next_valence_band_eV": 0.0}, "structure": {"cell": {"a": 6.019}, "sites": [["Hf", "4a", 0, 0, 0], ["Fe", "4c", 0.25, 0.25, 0.25], ["Ru", "4d", 0.75, 0.75, 0.75], ["Si", "4b", 0.5, 0.5, 0.5]], "relaxed_in": "r²SCAN", "starting_structure": "a calculated one from the Open Quantum Materials Database"}, "ground_state": {"method": "r²SCAN", "program": "dft", "energy_above_hull_meV_per_atom": 198, "magnetic_order": "none"}, "notes_on_the_results": {"notes": ["Three bands meet at the valence top, to within 5 meV.", "The gap of these bands, 0.57 eV, is well under HSE06's with spin–orbit coupling, 1.53, but HSE06 can overstate the gaps of such compounds, so either may be the nearer."]}, "run_times": {"this_property": ["r²SCAN single point with band energies, 6 runs (4 atoms, 432 k-points): from 6 s (bands at 45 k-points) to 16 s (bands at 320 k-points) on 4 vCPUs (AMD EPYC), summing to 60 s.", "BoltzTraP2, band interpolation and Boltzmann transport (4 atoms, 5 bands, 526 irreducible k-points): 41 s on 4 vCPUs (AMD EPYC).", "Together these used 6.7 vCPU-minutes."]}}